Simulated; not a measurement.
{"formula": "LaPd2Ge", "space_group": "Pnma", "property": "surface energy and work function", "of": {"face": "(0 1 0)", "termination": "Pd, with LaGe at 1.38 Å beneath it as cut"}, "method": {"name": "r²SCAN on a slab", "program": "dft", "known_error": "In our r²SCAN tests, work functions were 0.2 eV too low on average and up to 0.7 (37 faces of 16 crystals), and five elements' mean surface energies within 21% of measurement; compounds' are untested."}, "notes": ["The surface stress is rough: in our test on one face of a metal, it went from 0.8 to 1.9 N/m with the mesh and the thickness.", "The cut breaks 17.5 La–Pd (3.05 to 3.12 Å), 13.1 Pd–Pd (2.99 to 3.24 Å), 8.8 Pd–Ge (2.57 Å) and 4.4 La–La (3.97 Å) bonds per nm², for the two new faces together.", "The slab is bare and stoichiometric. A learned potential (PET-OMat) chose its cut and starting positions, from which r²SCAN relaxed it. A reconstruction may have been missed, and no other thickness was tried."], "values": {"surface_energy_J_per_m2": 1.25, "work_function_eV": 3.67, "tensile_surface_stress_averaged_over_directions_N_per_m": 0.5, "outer_atoms_move_out_from_slab_middle_A": {"Pd": -0.21}}, "structure": {"cell": {"a": 7.789, "b": 6.966, "c": 5.863}, "sites": [["La", "4c", 0.0345, 0.25, 0.1557], ["Pd", "8d", 0.1742, 0.0517, 0.5883], ["Ge", "4c", 0.3747, 0.25, 0.8434]], "relaxed_in": "r²SCAN", "starting_structure": "a calculated one from the Open Quantum Materials Database", "slab": {"atoms": 32, "thickness_A": 13.9, "surface_cell": {"a": 5.86, "b": 7.79, "gamma": 90.0}}}, "ground_state": {"method": "r²SCAN", "program": "dft", "energy_above_hull_meV_per_atom": 3, "magnetic_order": "none"}, "run_times": {"this_property": ["The learned potential PET-OMat, first guess at the structure, which DFT may not use (16 atoms): 11 s on 4 vCPUs (Intel Xeon).", "The learned potential PET-OMat, screening and relaxations of candidate slabs, 3 runs (at most 112 atoms): from 90 s (1 face) to 3.3 min (13 faces) on 16 vCPUs, summing to 6.7 min.", "r²SCAN relaxation in a fixed cell, 3 runs (cell with vacuum, 5 steps): from 69 s (32 atoms, 35 k-points) to 2.2 min (32 atoms, 42 k-points) on 16 vCPUs (Intel Xeon), summing to 4.5 min.", "r²SCAN single point, 3 runs: from 4.0 min (16 atoms, 720 k-points) to 13 min (48 atoms, 48 k-points, cell with vacuum) on 4 vCPUs (Intel Xeon), summing to 21 min.", "r²SCAN single point, 3 runs: from 41 s (16 atoms, 700 k-points) to 1.7 min (32 atoms, 80 k-points, cell with vacuum) on 16 vCPUs (Intel Xeon), summing to 3.4 min.", "Together these used 5.3 vCPU-hours.", "These runs were for 3 cuts of its faces together."]}}